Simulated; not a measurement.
{"formula": "Hg3S2F2", "space_group": "I2_13", "property": "electronic permittivity and Born charges", "method": {"name": "HSE06 perturbation theory, with the ions held, on the structure from r²SCAN", "program": "dft", "known_error": "In our tests of HSE06 on 19 crystals without moments, the electronic permittivity was typically 2% from the measured one, and at worst 35% too low."}, "notes": ["The indices and the reflectance, at normal incidence, hold well below the gap and above the vibrations, and the polarisability is by Clausius and Mossotti's relation.", "Tensors have x along a and y in the plane of a and b, and a Born tensor is that of the atom at its site's listed position, with a row for each direction of the field.", "The structure's stability wasn't tested in HSE06.", "The values leave out spin–orbit coupling.", "The remaining notes are on the crystal's structure and ground state.", "The gap in r²SCAN is typically 20 to 30% too narrow, by our tests."], "structure": {"cell": {"a": 8.183}, "sites": [["Hg", "12b", 0.3278, 0, 0.25], ["S", "8a", 0.2887, 0.2887, 0.2887], ["F", "8a", 0.033, 0.033, 0.033]], "relaxed_in": "r²SCAN", "starting_structure": "a measured one from the Crystallography Open Database"}, "values": {"electronic_permittivity": 4.88, "refractive_index": 2.21, "principal_refractive_indices": [2.208, 2.208, 2.208], "birefringence": 0.0, "reflectance_below_the_gap": 0.142, "electronic_polarisability_Å3_per_formula_unit": 18.4, "electronic_permittivity_tensor": [[4.88, 0, 0], [0, 4.88, 0], [0, 0, 4.88]], "born_charges_e": [{"site": "Hg", "mean": 1.99, "tensor": [[1.76, 0, 0], [0, 2.38, 0.05], [0, -0.36, 1.82]]}, {"site": "S", "mean": -1.24, "tensor": [[-1.24, 0.1, 0.21], [0.21, -1.24, 0.1], [0.1, 0.21, -1.24]]}, {"site": "F", "mean": -1.74, "tensor": [[-1.74, 0.09, 0.29], [0.29, -1.74, 0.09], [0.09, 0.29, -1.74]]}]}, "ground_state": {"method": "r²SCAN", "program": "dft", "energy_above_hull_meV_per_atom": 0, "magnetic_order": "none"}, "run_times": {"this_property": ["HSE06 single point (14 atoms, 3×3×3 k-mesh): 19 s on 16 vCPUs (AMD EPYC).", "HSE06 DFPT permittivity and Born charges with their ground state (14 atoms, 3×3×3 k-mesh, further k-points of its own for the field's response): 51 s on 32 vCPUs (AMD EPYC).", "Together these used 32 vCPU-minutes."]}}